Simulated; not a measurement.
{"formula": "C15H10Cl2N4O2", "space_group": "P-1", "property": "spin–orbit splittings at the band edges", "method": {"name": "r²SCAN with spin–orbit coupling", "program": "dft", "known_error": "In our tests on 11 semiconductors with no atom heavier than tellurium, r²SCAN's split-off energies were typically 5% under the measured ones (in Carrier and Wei, arXiv:cond-mat/0403409), while its gaps are usually too narrow, and its spin splittings have had only one test against measurement (Sakano et al., arXiv:1205.3005)."}, "notes": ["The bands, and so the gap, were made self-consistent with spin–orbit coupling, with no atom moved.", "The crystal has an inversion, which with time reversal keeps every level twofold, so no band's spins are split.", "Coordinates of k are in the reciprocal axes of the conventional cell.", "The remaining notes are on the crystal's structure and ground state.", "In a crystal of molecules, the gap in r²SCAN+rVV10 was typically 35 to 45% narrower than by G₀W₀ in our tests."], "values": {"r²SCAN_gap_without_the_coupling_eV": 2.8, "r²SCAN_gap_with_the_coupling_eV": 2.8, "valence_top_at": "near k = (0.04, −0.42, 0.29)", "conduction_bottom_at": "near k = (0.05, 0.26, −0.23)", "valence_spin_splitting_meV": 0, "valence_spin_splitting_coefficient_α_eV_Å": 0, "conduction_spin_splitting_meV": 0, "conduction_spin_splitting_coefficient_α_eV_Å": 0}, "structure": {"cell": {"a": 6.793, "b": 7.708, "c": 14.227, "alpha": 101.37, "beta": 101.31, "gamma": 91.09}, "sites": [["C", "2i", 0.042, 0.1622, 0.1164], ["C", "2i", 0.1773, 0.1986, 0.2067], ["C", "2i", 0.1901, 0.2236, 0.3782], ["C", "2i", 0.2107, 0.4065, 0.4056], ["C", "2i", 0.2159, 0.1144, 0.4459], ["C", "2i", 0.2578, 0.4856, 0.505], ["C", "2i", 0.262, 0.1965, 0.544], ["C", "2i", 0.2665, 0.2963, 0.0495], ["C", "2i", 0.2751, 0.683, 0.5362], ["C", "2i", 0.2827, 0.3794, 0.5745], ["C", "2i", 0.3008, 0.7711, 0.209], ["C", "2i", 0.3477, 0.0622, 0.7753], ["C", "2i", 0.352, 0.822, 0.128], ["C", "2i", 0.3987, 0.325, 0.1397], ["C", "2i", 0.4019, 0.1219, 0.6966], ["H", "2i", 0.1021, 0.9089, 0.8925], ["H", "2i", 0.1278, 0.7372, 0.5198], ["H", "2i", 0.189, 0.4886, 0.3512], ["H", "2i", 0.1968, 0.9717, 0.4229], ["H", "2i", 0.2031, -0.0083, 0.7652], ["H", "2i", 0.2489, 0.7957, 0.0576], ["H", "2i", 0.3049, 0.3383, 0.9868], ["H", "2i", 0.3176, 0.4402, 0.6516], ["H", "2i", 0.3355, 0.724, 0.6145], ["H", "2i", 0.3732, 0.7413, 0.4969], ["O", "2i", 0.1226, 0.1378, 0.2811], ["O", "2i", 0.2682, 0.0866, 0.6109], ["N", "2i", 0.0878, 0.2129, 0.0393], ["N", "2i", 0.3567, 0.2795, 0.2183], ["N", "2i", 0.4208, 0.7963, 0.2959], ["N", "2i", 0.4701, 0.0923, 0.8623], ["Cl", "2i", 0.0629, 0.6709, 0.1978], ["Cl", "2i", 0.3625, 0.5769, 0.85]], "relaxed_in": "r²SCAN+rVV10", "starting_structure": "a measured one from the Crystallography Open Database"}, "ground_state": {"method": "r²SCAN+rVV10", "program": "dft", "energy_above_hull_meV_per_atom": 355, "magnetic_order": "none"}, "notes_on_the_results": {"notes": ["Without the coupling, neither edge is a threefold level that lies clear of the other bands, so no split-off energy is given.", "The remaining notes are on the crystal's structure and ground state.", "Its volume ends 5% smaller than in the measured structure from which it began. The calculation leaves out thermal and zero-point expansion."]}, "run_times": {"this_property": ["r²SCAN single point, 2 runs (66 atoms): 13 s (18 k-points) and 40 s (72 k-points) on 16 vCPUs (Intel Xeon).", "r²SCAN single point with band energies, 2 runs (66 atoms, 18 k-points): 11 s (bands at 32 k-points) and 52 s (bands at 96 k-points) on 16 vCPUs.", "r²SCAN+SOC single point with band energies (66 atoms, 18 k-points, with a search for the band edges over many further k-points): 66 s on 16 vCPUs (Intel Xeon).", "Together these used 49 vCPU-minutes."]}}